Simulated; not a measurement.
{"material": "amorphous Si₅₄K₃₀Na₁₆ oxide", "nominal_atomic_percent": {"K": 12.99, "Na": 6.93, "O": 56.71, "Si": 23.38}, "how_its_cells_were_made": "The learned potential PET-MAD-S 1.6 cooled 6 melts of about 100 atoms (starting temperature 3300 to 4000 K) at 72 to 89 K/ps, with its pressure corrected to DFT's, to 45% of their starting temperature, and then to 300 K in a few ps. VASP, in r²SCAN+rVV10 without spin, then relaxed each glass's atoms and volume at 0 K. Springs kept the hot anions from pairing. So fast a quench leaves more disorder than a real glass has, and the composition may really crystallise or unmix.", "cell": "Number 3 of 6. One cell's values scatter about the glass's.", "atoms_in_the_cell": {"K": 13, "Na": 7, "O": 56, "Si": 23}, "structure": {"method": "A learned potential's quench, last relaxed in r²SCAN+rVV10 by our DFT code.", "cubic_cell_side_angstrom": 11.407, "positions_angstrom": {"K": [[2.74, 1.11, 8.93], [4.1, 0.03, 1.01], [7.44, 10.0, 6.22], [9.16, 9.33, 9.99], [4.8, 4.27, 7.46], [4.19, 8.96, 5.52], [8.62, 3.35, 1.91], [1.06, 6.19, 8.58], [0.22, 9.29, 5.55], [8.13, 6.49, 4.38], [9.42, 6.68, 7.61], [3.74, 4.11, 1.04], [3.23, 0.77, 4.85]], "Na": [[10.39, 0.34, 7.1], [9.44, 7.4, 1.04], [1.07, 7.63, 0.09], [5.92, 2.99, 4.41], [8.32, 3.5, 7.33], [9.36, 2.03, 9.76], [9.7, 9.54, 2.88]], "O": [[5.8, 0.02, 8.0], [8.94, 0.32, 11.06], [3.66, 7.92, 11.12], [10.23, 6.59, 10.25], [6.3, 2.22, 6.44], [0.14, 0.49, 0.85], [4.5, 7.59, 8.63], [9.38, 4.23, 9.16], [6.83, 6.37, 9.15], [5.81, 4.37, 10.61], [2.17, 3.43, 4.38], [5.36, 8.95, 1.48], [10.97, 8.88, 8.17], [6.02, 6.81, 0.14], [2.08, 7.68, 6.09], [8.18, 5.35, 11.29], [9.4, 4.67, 5.76], [2.86, 2.56, 6.83], [5.87, 5.02, 3.42], [0.32, 3.37, 6.27], [7.12, 0.1, 1.64], [1.59, 5.43, 11.14], [0.47, 10.49, 3.06], [2.31, 5.1, 6.38], [7.66, 1.12, 4.01], [10.45, 7.59, 3.78], [1.25, 3.84, 1.8], [10.94, 3.67, 3.76], [10.75, 9.27, 0.6], [7.03, 2.15, 0.03], [3.09, 10.07, 3.31], [11.36, 6.11, 1.79], [8.28, 1.03, 7.89], [0.58, 10.62, 10.01], [9.51, 10.84, 5.08], [7.88, 8.44, 2.33], [9.97, 0.94, 2.93], [1.43, 8.06, 2.62], [3.8, 6.26, 4.6], [1.36, 10.76, 7.51], [6.61, 9.07, 8.98], [4.39, 2.15, 10.8], [6.31, 10.23, 3.68], [1.84, 9.96, 0.88], [5.77, 7.71, 3.75], [1.2, 5.98, 4.15], [10.55, 4.26, 0.17], [1.1, 1.6, 3.07], [6.58, 7.54, 6.81], [4.19, 6.6, 1.99], [5.19, 1.26, 3.15], [2.04, 8.62, 9.19], [4.24, 10.04, 9.59], [9.71, 2.05, 5.37], [6.33, 2.48, 8.95], [6.36, 11.14, 10.62]], "Si": [[6.73, 5.69, 10.65], [0.36, 10.4, 0.19], [10.4, 3.55, 5.32], [1.94, 3.54, 6.03], [2.32, 6.36, 5.3], [6.49, 0.37, 3.12], [4.95, 6.3, 3.46], [0.05, 0.54, 2.46], [4.78, 7.58, 0.84], [1.82, 9.63, 2.52], [9.21, 0.83, 4.41], [5.79, 10.46, 9.3], [9.65, 5.13, 10.44], [0.34, 6.96, 3.16], [6.43, 8.85, 2.76], [3.58, 8.54, 9.61], [6.13, 7.61, 8.31], [0.85, 9.72, 8.6], [5.81, 2.71, 10.47], [6.73, 1.42, 7.73], [0.53, 4.93, 0.78], [7.48, 0.55, 0.13], [1.01, 3.22, 3.26]]}}, "density": {"method": "The volume that VASP's r²SCAN+rVV10 gave after the learned potential's quench.", "known_error": "It was 4% from the measured density (root mean square) in 45 oxide glasses and dense films.", "g_per_cm3": 2.47}, "thermal_conductivity": {"method": "Calculated by the harmonic theory of Allen and Feldman, in r²SCAN+rVV10 without spin, by our plane-wave PAW DFT code. That relaxed the cell's atoms again at its volume, to 0.003 eV/Å, and found its force constants by perturbation theory, at 500 eV and Γ. They were interpolated to 4×4×4 wavevectors, with the long-ranged forces of the Born charges. A mode's diffusivity sums its couplings to the others by the heat flux, and we gave that sum's delta function a Gaussian's standard deviation of 1.2 meV, which is four spacings of the lower half of the modes. The modes have Bose–Einstein statistics, and the structure is frozen at every temperature. Anharmonicity, the long free paths of sound waves, any electrons' heat and a film's interfaces are left out.", "known_error": "It usually reads low, and it failed its check on films. For about 55 bulk oxide glasses at room temperature, it gave a median 0.8 of the measured value, and 0.65 to 1.1 for eight in ten. About a quarter of those were measured as diffusivities, which we multiplied by our own heat capacities. For 19 oxide and nitride films the median was 0.8 too, but that range was 0.5 to 1.6, and it predicted the changes between one laboratory's films no better than assuming none. In–Zn and In–Ga–Zn oxides read 0.45 to 0.75, and no oxide of Hf or Zr could be checked. Other temperatures are nearly unchecked, and the cold values can be much lower still, as Si₃N₄'s was at 100 K.", "at_300_k_w_per_m_k": 0.625, "along_x_y_and_z_at_300_k_w_per_m_k": [0.589, 0.77, 0.516], "by_temperature_w_per_m_k": {"100 K": 0.386, "150 K": 0.483, "200 K": 0.546, "250 K": 0.591, "300 K": 0.625, "400 K": 0.673, "500 K": 0.704, "600 K": 0.725}}, "dielectric_response": {"method": "Perturbation theory in r²SCAN+rVV10 by our DFT code, on a shifted 2×2×2 mesh, with the ions' part from the harmonic modes at Γ. One soft mode can dominate that part in a cell.", "known_error": "These weren't themselves checked against measurements. In 356 oxide cells both constants were a median 2% above those of a method in VASP, whose static constant erred by about 25% against measured oxides. That one was 1.6 to 1.8 times too high for five of nine films with much La or Zr, and only 0.4 to 0.6 of the four highest measured constants, those of Nb₂O₅, SrTa₂O₆, LaLuO₃ and a bismuth borate.", "electronic_dielectric_constant": 2.29, "static_dielectric_constant": 7.76, "mean_born_charges_e": {"K": 1.17, "Na": 1.05, "O": -1.62, "Si": 2.97}}, "run_times": ["r²SCAN+rVV10 relaxation, perturbation theory with a field and Allen–Feldman sums in our DFT code (99 atoms): 457 s on 16 vCPUs (AMD EPYC)."]}